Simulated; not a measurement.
{"formula": "Mg3Au4Ge", "space_group": "R-3m", "property": "optical response and colour of a metal", "method": {"name": "r²SCAN", "program": "dft", "known_error": "In our tests on 21 metals, its reflectance near 633 nm missed the measured one by 4 percentage points in the median, but by 19 to 28 in copper, TiN and AuAl₂, and in an earlier test by 38 in VN."}, "notes": ["The spectrum is that of independent particles, without local fields or spin–orbit coupling. The free electrons' damping isn't calculated, but taken as 0.1 eV. The transitions between bands are smeared by 0.1 eV, and their lifetimes, which would smooth peaks and dips, are left out.", "A reflectance is a flat surface's at normal incidence, and the colour is that of its mirror reflection in daylight. They and ε are means over polarisations. The film is free-standing and has that mean ε, and the sunlight is AM1.5G. The sphere is far smaller than the wavelength, and a value for a range is a mean over photon energy.", "r²SCAN puts the filled d bands of Au too high, so any transitions from them begin too low, in a true metal by some tenths of an eV.", "The lowest plasmon is taken as the first energy at which ε₁ rises through zero with an ε₂ under 2, or under 5 if that zero is sharp. The strongest peak of energy loss can lie far higher. Over 8 eV ε₁ often grazes zero, so the plasmon can be many eV wide, and another zero could have counted. Its energy hasn't been tested against measurement."], "values": {"unscreened_plasma_energy_of_free_electrons_eV": 6.44, "least_unscreened_plasma_energy_over_polarisations_eV": 5.97, "polarisation_of_plasmon_and_onset": "across c", "lowest_plasmon_eV": 11.57, "interband_onset_eV": null, "reflectance_percent": {"450 nm": 80, "550 nm": 78, "633 nm": 76, "650 nm": 76}, "permittivity_at_633_nm": {"ε1": -24, "ε2": 31}, "interband_ε2": {"0.5 eV": 87, "0.75 eV": 69, "1 eV": 41, "1.25 eV": 39, "1.5 eV": 45, "2 eV": 29, "3 eV": 7.5, "5 eV": 3.3}, "plasmonic_quality_−ε1/ε2_at_633_nm": 0.78, "colour_CIELAB": {"L*": 91, "a*": 0, "b*": -1, "C*": 1}, "sunlight_absorbed_by_an_opaque_piece_percent": 23, "daylight_through_a_10_nm_film_percent": 14, "width_of_hyperbolic_range_eV": 0.0, "absorption_of_a_small_sphere_in_water_um2_per_um3": {"400 to 700 nm": 8.9, "700 to 1350 nm": 2.9}, "mean_interband_ε2_from_800_to_2500_nm": 53}, "structure": {"cell": {"a": 4.611, "c": 22.996}, "sites": [["Mg", "3a", 0, 0, 0], ["Mg", "6c", 0, 0, 0.2496], ["Au", "6c", 0, 0, 0.122], ["Au", "6c", 0, 0, 0.3716], ["Ge", "3b", 0, 0, 0.5]], "relaxed_in": "r²SCAN", "starting_structure": "a calculated one from the Alexandria database"}, "ground_state": {"method": "r²SCAN", "program": "dft", "energy_above_hull_meV_per_atom": 85, "magnetic_order": "none"}, "notes_on_the_results": {"notes": ["The free electrons' plasma energy is 6.44 eV (6.7 across c and 6.0 along c). The plasmon is given for light polarised across c, where the crystal conducts best. That polarisation's ε₁ first rises through zero at 8.65 eV, but with an ε₂ of 2.1 that is too damped to count as a plasmon. With such a loss a zero counts only if its width is under a fifth of its energy, and this one's width is 3.43 eV. The lowest zero that is sharp, or has little loss, is the plasmon at 11.57 eV.", "For light polarised across c, the ε₂ of the transitions between bands is already over 1 at 0.3 eV, the lowest energy that is looked at, so no onset is given. A clear window, in which it stays under 1 just above the plasmon, is looked for only where the plasmon lies under 5 eV.", "At 633 nm, depending on the polarisation, it reflects 75% across c and 79% along c, a contrast of 4 points.", "Between 0.5 and 5 eV, a small sphere of it in water absorbs with its most prominent peak at 4.61 eV, where its cross-section for each volume is 152 μm² per μm³ and ε is −3.2 + 3.1i. The sphere's plasmon needs ε₁ near −3.5 and a small ε₂."]}, "run_times": {"this_property": ["r²SCAN single point with independent-particle optics (8 atoms, 500 k-points, 103 bands, k·p interpolation between the k-points): 67 s on 4 vCPUs (AMD EPYC)."]}}